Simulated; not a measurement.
{"formula": "Co2FeSe4", "space_group": "Cm", "property": "electric field gradients and quadrupole couplings", "method": {"name": "r²SCAN", "program": "dft", "known_error": "In our tests on 74 crystals, none a known magnet or with a U, 83 quadrupole couplings lay typically 10% from the measured ones, but small ones can be far off, and in four salts with nearly degenerate d orbitals Fe's Mössbauer splittings were mostly 1.6 to 3 times too large."}, "notes": ["The gradients are for atoms at rest. Vzz is the tensor's principal value of largest size. A coupling is the size of eQVzz/h, for the isotope's tabulated quadrupole moment Q (Stone, IAEA, INDC(NDS)-0833, 2021). A site's number counts its element's sites in the structure's order.", "The gradients are those of the magnetic state, whose order, uneven filling of the orbitals or slight distortion can give a site a gradient or an asymmetry that the structure's symmetry forbids. Where it makes a site's atoms differ, the largest is given. An NQR line leaves out the hyperfine field of that order, which would split it.", "The remaining notes are on the crystal's structure and ground state.", "Without a U, r²SCAN can turn an insulating sulfide or selenide with moments into a metal, as r²SCAN did GaV₄S₈ in our tests, though most such metals had no gap in HSE06 either.", "r²SCAN can give a metal moments that are too large, or that the real one lacks, and can choose the wrong order."], "caution": "Some of these results are doubtful; see the notes after them.", "values": {"sites": {"Co1": {"Vzz_1e21_V_per_m2": 1.38, "asymmetry": 0.85, "Vzz_axis": "at 88° to its shortest bond (to Se)", "isotope": "59Co", "quadrupole_coupling_size_MHz": 14.1, "highest_NQR_line_MHz": 2.78}, "Co2": {"Vzz_1e21_V_per_m2": 2.42, "asymmetry": 0.93, "Vzz_axis": "at 66° to its shortest bond (to Se)", "isotope": "59Co", "quadrupole_coupling_size_MHz": 24.6, "highest_NQR_line_MHz": 4.78}, "Fe": {"Vzz_1e21_V_per_m2": -4.66, "asymmetry": 0.45}, "Se1": {"Vzz_1e21_V_per_m2": -9.22, "asymmetry": 0.44}, "Se2": {"Vzz_1e21_V_per_m2": 7.92, "asymmetry": 0.93}, "Se3": {"Vzz_1e21_V_per_m2": 5.82, "asymmetry": 0.64}, "Se4": {"Vzz_1e21_V_per_m2": -4.56, "asymmetry": 0.53}}}, "structure": {"cell": {"a": 12.481, "b": 3.649, "c": 6.19, "beta": 120.09}, "sites": [["Co", "2a", 0, 0, 0], ["Co", "2a", 0.2754, 0, 0.2854], ["Fe", "2a", 0.5104, 0, 0.5561], ["Se", "2a", 0.1367, 0, 0.8392], ["Se", "2a", 0.3765, 0, 0.7452], ["Se", "2a", 0.6213, 0, 0.2934], ["Se", "2a", 0.8922, 0, 0.2405]], "relaxed_in": "r²SCAN", "starting_structure": "a calculated one from the Alexandria database"}, "ground_state": {"method": "r²SCAN", "program": "dft", "energy_above_hull_meV_per_atom": 93, "magnetic_order": "antiferromagnetic"}, "notes_on_the_results": {"notes": ["By Löwdin's projections, Co1's d orbitals hold 7.83 electrons, and dxy + dx²−y² − (dxz + dyz)/2 − dz² is +0.01, with z along the axis of Vzz; Co2's d orbitals hold 7.77 electrons, and dxy + dx²−y² − (dxz + dyz)/2 − dz² is +0.07, with z along the axis of Vzz. These counts move charge from anions to cations, so they compare only between sites with like neighbours, and to about 0.03 electron. A positive imbalance makes Vzz more positive, but uneven p orbitals, which aren't counted, often outweigh it.", "At Fe, Se1, Se2, Se3 and Se4, a coarser mesh of k-points may change the gradient by up to a quarter, or by 0.04 × 10²¹ V/m² where it is small.", "Where the asymmetry is near 1, Vzz's sign and axis say little.", "The remaining notes are on the crystal's structure and ground state.", "Another structure of this formula, one from the Materials Project in space group C2/m, lies 28 meV per atom below the crystal.", "In its magnetic order, a distortion strains the crystal by up to 1.5% and shifts atoms by up to 0.05 Å, which is averaged out in the structure that is given."]}, "run_times": {"this_property": ["r²SCAN single point with electric field gradients, 2 runs (14 atoms, spin-polarised): 1.9 min (384 k-points) and 11 min (840 k-points) on 16 vCPUs.", "r²SCAN single point (14 atoms, 384 k-points, spin-polarised): 6.5 min on 16 vCPUs (Intel Xeon).", "Together these used 5.3 vCPU-hours."]}}